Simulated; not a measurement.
{"formula": "SiC", "space_group": "F-43m", "property": "point defect", "of": {"defect": "Ni on Si's site"}, "method": {"name": "DD-RSH-CAM supercell at one k-point, with the atoms relaxed from where r²SCAN left them after a search in PBEsol, and corrected for its size, with r²SCAN's changes of energy in a larger supercell of 144 atoms", "program": "VASP 6.6.1, with our DFT code for the band gap and the permittivities, and pydefect 0.10.1 for the correction", "known_error": "Only four levels of V to Ni in semiconductors were checked, which were 0.5 eV from measured ones on average and up to 1.2; those tests had no larger supercell and no relaxation in the hybrid. This method failed a later check on 3d metals on a host atom's site, though it would have passed without the cases in Ge. It missed 4 of 13 measured levels, and we allowed at most a fifth. With each missed one put at a band edge, it was off by 27% of the gap on average, and a guess of mid-gap by 28%. That leaves out 32 more, which it hadn't settled or hadn't been run for. Of the 8 in hosts other than Ge it missed 1, and was off by 19%, against that guess's 23%."}, "notes": ["Where Ni has a partly filled d or f shell, its levels are less sure, since its starting structures and spins come from semilocal functionals, and a hybrid too can misplace such a shell.", "Only the nearest neighbours are listed, so longer bonds may be left out.", "The remaining notes are on the crystal's structure and ground state.", "The gap in r²SCAN is typically 20 to 30% too narrow, by our tests."], "caution": "Some of these results are doubtful; see the notes after them.", "values": {"host_band_gap_eV": 2.46, "stable_charges": [1, 0, -1, -2], "transition_levels": [{"charges": "+1/0", "above_valence_band_eV": 0.6, "below_conduction_band_eV": 1.86}, {"charges": "0/-1", "above_valence_band_eV": 0.97, "below_conduction_band_eV": 1.49}, {"charges": "-1/-2", "above_valence_band_eV": 2.07, "below_conduction_band_eV": 0.39}], "capture_of_a_carrier": {"charge_before": 0, "captures": "electron", "zero_phonon_line_eV": 1.49, "relaxation_energy_eV": 0.24, "mean_phonon_energy_meV": 75, "huang_rhys_factor": 3.2, "classical_barrier_to_nonradiative_capture_eV": 1.62, "emission_peak_if_radiative_eV": 1.25, "emission_width_at_300_K_eV": 0.33}}, "structure": {"cell": {"a": 4.356}, "sites": [["Si", "4a", 0, 0, 0], ["C", "4c", 0.25, 0.25, 0.25]], "relaxed_in": "r²SCAN", "starting_structure": "a measured one from the Crystallography Open Database"}, "ground_state": {"method": "r²SCAN", "program": "our DFT code", "energy_above_hull_meV_per_atom": 0, "magnetic_order": "none"}, "notes_on_the_results": {"notes": ["Charges from +2 to −4 were calculated, in a supercell of 72 atoms whose images lie 9.7 Å apart. There, at one mean-value k-point, away from Γ, VASP relaxed 31 defect structures with PBEsol, and then, with r²SCAN, the best at each charge that the defect held. A relaxation stops, often at its first step in the second functional, once it is predicted to gain under 4 meV more in the first or 8 meV in the second, and that gain is counted. One that runs out of steps may have up to 50 meV left. The size correction (after Kumagai and Oba) uses a static permittivity of 9.8.", "VASP then relaxed the perfect cell and seven of the defect's structures in DD-RSH-CAM, on the same lattice. The perfect cell's atoms hardly moved. The valence-band top is the perfect cell's highest level, moved by r²SCAN's step from its k-point to the true top, and the gap of 2.5 eV is DD-RSH-CAM's by our DFT code. DD-RSH-CAM's share of exact exchange falls from 100% at short range to 15% at long range, which is the inverse of the crystal's electronic permittivity, and is half way between at 0.3 Å.", "With r²SCAN, VASP also relaxed the states that are stable or nearly so in a larger supercell, of 144 atoms whose images lie 12.7 Å apart, and corrected them likewise. That changed their energies by −0.22 eV at +2, −0.04 eV at +1, +0.01 eV at 0 and −0.02 eV at −1. DD-RSH-CAM wasn't run in that cell, and its energies at those charges are given the same changes. A still larger cell might move a level by up to as much again, either way.", "As the Fermi level rises through the gap, the defect's charge goes from +1 to 0, then −1, then −2. (+1/0) lies 0.60 eV above the valence-band top and 1.86 eV below the conduction-band bottom. (0/−1) lies 0.97 eV above the valence-band top and 1.49 eV below the conduction-band bottom. (−1/−2) lies 2.07 eV above the valence-band top and 0.39 eV below the conduction-band bottom.", "Counting from the valence-band top, the study from r²SCAN's energies, in HSE06's gap of 2.2 eV, has (+2/+1) at 0.47 eV; (+1/0) at 0.91 eV; (0/−1) at 1.36 eV. That puts (+2/+1) 1.76 eV, (+1/0) 1.32 eV and (0/−1) 0.87 eV below HSE06's conduction-band bottom.", "At a charge of −2, with two unpaired electrons and 96% of the atoms' spin on one Ni, it has 4 C at 2.04 Å, where Si had 4 C at 1.89 Å. At a charge of −1, with three unpaired electrons and 80% of the atoms' spin on one Ni, it has 4 C at 1.98 Å, where Si had 4 C at 1.89 Å. At a charge of 0, with two unpaired electrons and 69% of the atoms' spin on one Ni, it has 4 C at 1.97 to 2.08 Å, where Si had 4 C at 1.89 Å. At a charge of +1, with one unpaired electron and 55% of the atoms' spin on one Ni, it has 4 C at 2.03 Å, where Si had 4 C at 1.89 Å.", "In DD-RSH-CAM some of the charge is in a band at a charge of −3, so that state is left out.", "The defect's own relaxation in DD-RSH-CAM gained 0.02 eV at +2, 0.26 eV at +1, 0.10 eV at 0, 0.00 eV at −1, 0.08 eV at −2 and 0.12 eV at −4.", "At a charge of 0 the defect can capture an electron from the conduction-band bottom, which frees 1.49 eV. The atoms then move, by 0.7 amu^½ Å in mass-weighted distance, and give 0.24 eV to phonons, so the emission peaks at 1.25 eV. Of that relaxation, 0.11 eV is the correction for the cell's size, mostly for the ions' polarisation beyond it. The motion and its forces are only those within the cell. By the forces that set off that motion, the phonons' mean energy is 75 meV, and so the Huang–Rhys factor is 3.2. That makes the band 0.32 eV wide at half its height in the cold, and 0.33 eV at 300 K. The two states' parabolas cross 1.6 eV up, which is the classical barrier to capture without light. Any error in DD-RSH-CAM's gap passes into these energies. Stiff modes rule the phonons' mean energy, so the Huang–Rhys factor is a lower bound. This isn't the light of a transition within Ni's own d or f shells, which wasn't calculated. This hybrid's light wasn't checked against measurement.", "The functionals r²SCAN, HSE06 and DD-RSH-CAM agree that this defect can turn positive (a donor level) or negative (an acceptor level), but not on its charges: in r²SCAN and HSE06 it is stable at a charge of +2, +1, 0 and −1; in DD-RSH-CAM at +1, 0, −1 and −2. A level counts here however deep it is, and needn't dope the crystal. Of the levels that can be compared, (0/−1) differs most: r²SCAN, HSE06 and DD-RSH-CAM put it 61%, 44% and 39% of the way up their gaps, and differ by 22% of the gap. These results aren't independent: each hybrid starts from r²SCAN's structures and spins and tries no other charge, and r²SCAN takes HSE06's band edges.", "Across a series of dopants on Si's site in this crystal, r²SCAN, HSE06 and DD-RSH-CAM mostly agree on the trend of the levels that all three give as values. Among 16 dopants, 63 pairs of those levels have the same charges and lie at least 5% of the gap apart in some functional, and all three put 58 of these pairs in the same order. That leaves out any level that one of them doesn't settle, on which they may agree less. On whether a dopant can turn positive, negative, both or neither anywhere in the gap, they agree for 14 of the 20 whose stable charges all three give."]}, "run_times": {"this_property": ["Our DFT code, r²SCAN DFPT permittivity and Born charges with their ground state (2 atoms, 432 k-points, further k-points of its own for the field's response): 5 s on 4 vCPUs (Intel Xeon Platinum 8488C).", "Our DFT code, RPA@r²SCAN dielectric matrix at one q-point with its ground state (2 atoms, 16 k-points, 186 empty bands, 150 eV screening cutoff): 2 s on 4 vCPUs (Intel Xeon).", "Our DFT code, DD-RSH-CAM single point (2 atoms, 432 k-points): 3 s on 16 vCPUs (AMD EPYC).", "Our DFT code, DD-RSH-CAM's screened stand-in single point with band energies (2 atoms, 432 k-points, bands at 1 k-point): 5 s on 16 vCPUs (AMD EPYC).", "Our DFT code, r²SCAN single point (2 atoms, 432 k-points): 3 s on 4 vCPUs (AMD EPYC).", "Our DFT code, HSE06 single point with band energies (2 atoms, 432 k-points, bands at 1 k-point): 4 s on 16 vCPUs (AMD EPYC).", "Our DFT code, r²SCAN single point with band energies (2 atoms, 10×10×10 k-mesh, bands at 4 k-points): 3 s on 4 vCPUs (AMD EPYC).", "Our DFT code, r²SCAN DFPT Γ-point phonons, permittivity and Born charges with their ground state (2 atoms, 432 k-points, further k-points of its own for the field's response): 5 s on 4 vCPUs (AMD EPYC).", "pydefect, finite-size charge corrections, 43 runs: 2 to 3 s each on 4 vCPUs (AMD EPYC), summing to 1.8 min.", "Its runs, timed or not, include those on the perfect crystal, and the semilocal search for the defect's structures."]}}